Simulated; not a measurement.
{"film": "amorphous In–Ga oxide (In:Ga = 1:5)", "defect": "one added H", "method": "Plane-wave PAW DFT in VASP 6.6.1, with the potentials In_d, Ga_d_GW, Zn, O and H, at 450 eV, in a periodic amorphous cell of about 72 metal atoms, made self-consistent at the one k-point (¼, ¼, ¼). Each run begins with a rough one in PBEsol, which in a charged cell gives a BRMIX warning, as it starts from neutral atoms. Every run is a single point at a structure that r²SCAN relaxed in our DFT code, in a cell that a learned potential had quenched. A defect's structure is a minimum from a search about one site. It needn't be the lowest there, nor its charge the stable one. The cell has one defect for about 100 O, and a uniform background cancels any charge. Its O are matched to the perfect film's by the least movement, which also names any vacant site, and a distance from the defect is from the nearest of that site and its H. r²SCAN and LAK are meta-GGAs, and HSE06 is a screened hybrid. A shift is a core electron's binding energy, as XPS sees it, less its element's mean in the perfect cell. An initial-state shift has no hole, and is that of the depth of r²SCAN's 1s level, for the metals too. A shift with the hole comes from the cost in total energy of taking an electron from one atom's O 1s, In 3d, Ga 2p or Zn 2p shell and out of the cell, while the valence electrons relax, without spin, and the atoms and the other core electrons are held. That cost less the 1s level's depth is set against its mean over eight O, or two atoms of that metal, drawn at random from the perfect cell, and the difference is added to the initial-state shift. A defect's cell is aligned with the perfect one on the levels of the half of the atoms that lie furthest from the defect. The atoms described are any hydroxyl's O, the nearest metal to any H on metal and, where electrons are trapped, the nearby metal or pair of metals whose spheres gain most s electrons in r²SCAN. Beside an H, those must also match the metals that hold the electrons in our DFT code. If that leaves no O or no metal, the most changed one is added, which is that within 4 Å whose 1s level the defect moves most, up or down. In, Ga and Zn count as bonded to O within 2.65, 2.35 and 2.5 Å, and to H within 2.45, 2.2 and 2.25, and H to O within 1.3.", "film's_making": "The film is modelled by 8 cubic, periodic and stoichiometric cells of 180 atoms, with no surface and no hydrogen of their own. A learned potential cooled each from a melt, at 10 K/ps from 1,900 to 700 K, at no pressure. r²SCAN relaxed the cells to zero pressure, though a cube keeps a shear stress of about 1 GPa, and aged them: it put a vacancy (neutral, and +2) or a proton at each O, or a hydride beside each metal atom, relaxed, undid that and relaxed again, and kept any form that was over 0.04 eV lower with no O–O or metal–metal bond. A wider search can still find lower ones. A sputtered or ALD film isn't made so, and its structure may differ.", "known_errors": "An initial-state shift can have the wrong sign beside a defect: in our first 450 or so defects, r²SCAN's hole added 0.4 to 1.0 eV at a hydroxyl, and took 0.3 to 1.0 eV from a metal with trapped electrons, 0.2 ± 0.1 from a hydride's metal and 0.1 ± 0.2 from an O beside a vacancy. Beside a charged defect that was alone, with no free carriers, the shifts would be roughly 0.2 eV higher for each positive charge and lower for each negative one, which can be 100% of them, and that isn't added. The few drawn atoms leave the zero of the shifts with a hole unsure by about 0.04 eV, or 8% of a shift of 0.5 eV. In five defects' cells, a cutoff of 600 eV or four k-points moved r²SCAN's shifts by at most 0.01 eV, or 2% of their mean size. Between gases, such shifts were within about 5% of those of PySCF with all electrons, though each metal had only two or three gases. No larger cell was tried, and no second code has repeated a film.", "lab_check": "Against hydroxyls' measured O 1s shifts in eight crystalline hydroxides and oxyhydroxides, r²SCAN's were 14% (0.16 eV) off on average, mostly too small, which passes our bar of 25%. LAK's and HSE06's were 12% off. In amorphous InGaZnO₄, ZnGa₂O₄ and ZnAl₂O₄, seven separations of O 1s from a metal's line, less the same in that metal's own oxide, were 92% (0.23 eV) off in r²SCAN, which misses that bar, though the sources themselves scatter by 0.1 to 0.3 eV. The shifts of metal–metal bonds in GaSe and InSe had the right sign and were 33% too small, but are too few for a test. No shift at a vacancy or a hydride was checked.", "series": "XPS shifts: added H atoms in amorphous In–Ga oxide (In:Ga = 1:5)", "cell": {"name": "cell 8, site 99", "atoms_with_no_defect": "In12 Ga60 O108", "side_Å": 12.98, "film's_density_g/cm³": 5.5}, "charge": "−1", "hydrogen_is": "a hydroxyl", "atoms_within_4_Å_of_the_defect_or_described_below,_by_their_numbers_in_this_cell,_xyz_in_Å": "H 180: 0.00 0.00 0.00; O 121: -0.61 -0.27 0.70; O 99: -1.36 0.20 -1.83; Ga 41: -2.33 -0.37 -0.30; O 141: 1.67 -1.80 0.53; Ga 38: 0.13 -2.10 1.62; In 7: -0.15 1.00 2.50; Ga 58: 1.14 -2.19 -1.25; O 177: -0.44 -2.95 -0.14; O 98: 2.58 1.51 -0.55; O 94: 1.90 1.42 1.92; O 89: -2.84 1.30 0.32; O 130: 0.66 -0.92 2.97; In 10: 3.10 -0.30 0.68; O 137: 2.62 -0.82 -1.62; Ga 68: 2.31 0.95 -2.32; O 179: 0.11 -2.07 -2.78; Ga 26: -0.63 -0.43 -3.46; O 112: -3.18 -1.43 0.98; Ga 37: 2.24 2.83 0.68; O 95: -0.89 2.96 2.10; O 101: -1.58 3.24 -1.08; O 79: -2.03 0.24 3.24; Ga 13: -2.15 3.15 0.68; In 8: 3.50 -1.75 3.21", "about_this_form": ["A wider search in r²SCAN has since found a lower form at this site and charge.", "In r²SCAN this form's highest filled level lies over the conduction edge or within 0.3 eV of it, so in a larger cell the band may take its electrons.", "Its H is bonded as at charge +1, and metals nearby trap the two further electrons. Except in Ga-rich films with no In, such forms nearly always lie over their site's form at +1 in HSE06, even with the Fermi level at the conduction edge."], "atoms": [{"line": "O 1s of atom 121", "is": "a hydroxyl's O", "neighbours_(and_how_many_O_each_metal_has)": "Ga at 1.99 Å (5 O), Ga at 2.18 Å (6 O), In at 2.25 Å (6 O); H at 0.967 Å", "from_the_defect_Å": 0.97, "in_the_perfect_film": "Ga at 1.86 Å (4 O), Ga at 1.94 Å (6 O), In at 2.13 Å (6 O)", "moved_from_there_Å": 0.28, "initial-state_shift_in_r²SCAN_eV": 0.99, "of_which_the_change_from_the_perfect_film_eV": 1.55, "shift_with_the_hole_eV": {"r²SCAN": 1.57, "LAK": 1.68, "HSE06": 1.59}}, {"line": "In 3d of atom 8", "is": "a metal with a share of the trapped electrons", "neighbours": "O at 2.24, 2.25, 2.27 and 2.28 Å; nearest metal In at 2.95 Å", "from_the_defect_Å": 5.06, "in_the_perfect_film": "O at 2.09, 2.10, 2.15, 2.19 and 2.20 Å; nearest metal Ga at 3.21 Å", "moved_from_there_Å": 0.31, "s_electrons_gained_in_r²SCAN": 0.2, "initial-state_shift_in_r²SCAN_eV": -0.16, "of_which_the_change_from_the_perfect_film_eV": -0.5, "shift_with_the_hole_eV": {"r²SCAN": -0.9, "LAK": -0.89, "HSE06": -0.99}}], "other_atoms_within_4_Å": {"columns": "the atom (and its neighbours), its distance from the defect in Å, its initial-state shift in r²SCAN, and the change in that from the perfect film, in eV", "rows": ["O 99 (InGa2) 2.29 -0.07 0.01", "Ga 41 (5 O, was 4 O) 2.37 -0.14 0.09", "O 141 (In2Ga2, was In3Ga) 2.51 -0.31 -0.42", "Ga 38 (6 O) 2.66 -0.25 0.02", "In 7 (6 O) 2.69 -0.18 0.11", "Ga 58 (5 O, was 4 O) 2.77 0.08 -0.14", "O 177 (Ga3) 2.98 -0.55 -0.85", "O 98 (InGa2) 3.04 -0.23 -0.18", "O 94 (In2Ga2) 3.05 0.22 -0.42", "O 89 (Ga3) 3.14 -0.37 -0.20", "O 130 (In2Ga) 3.18 -1.14 0.15", "In 10 (6 O, was 5 O) 3.19 -0.07 -0.25", "O 137 (InGa3, was InGa2) 3.19 -0.19 -0.50", "Ga 68 (5 O) 3.41 0.04 -0.17", "O 179 (Ga3) 3.47 0.26 0.01", "Ga 26 (5 O) 3.54 0.13 0.02", "O 112 (Ga3) 3.62 -0.03 0.10", "Ga 37 (4 O) 3.67 0.00 -0.25", "O 95 (InGa2) 3.74 0.04 -0.08", "O 101 (InGa2) 3.77 -0.23 -0.05", "O 79 (InGa2) 3.84 -0.32 0.04", "Ga 13 (5 O) 3.87 -0.41 -0.09"]}, "initial-state_shifts_in_r²SCAN_of_the_cell's_107_O_other_than_a_hydroxyl's": {"mean_change_from_the_perfect_film_of_the_13_within_4_Å_eV": -0.18, "greatest_eV": {"here": 0.89, "at_the_same_sites_in_the_perfect_film": 0.89}, "number_over_+0.8_eV": {"here": 1, "at_the_same_sites_in_the_perfect_film": 1}}, "rough_addition_to_the_shifts_beside_the_defect_if_it_were_alone,_with_no_background_or_free_carriers,_as_a_point_charge_in_the_film's_calculated_static_permittivity_eV": -0.23, "mean_seconds_for_one_hole_on_16_vCPUs,_with_the_last_two_starting_from_r²SCAN's_orbitals": {"the start in PBEsol": 258, "r²SCAN": 434, "LAK": 601, "HSE06": 3183}, "run_times": ["r²SCAN ground state, with core levels and field gradients, in VASP, 2 runs (180 to 181 atoms): 711 to 735 s each on 16 vCPUs (AMD EPYC, Intel Xeon).", "single points with a core hole in r²SCAN, then LAK, then HSE06, in VASP, 2 runs (181 atoms): 4,343 to 4,613 s each on 16 vCPUs (AMD EPYC).", "LAK ground state, with core levels and field gradients, in VASP (181 atoms): 975 s on 16 vCPUs (Intel Xeon).", "HSE06 ground state, with core levels and field gradients, in VASP (181 atoms): 3,551 s on 16 vCPUs (AMD EPYC)."]}